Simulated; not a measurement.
{"formula": "Ba2SmCu3O7", "space_group": "Pmmm", "property": "surface energy and work function", "of": {"face": "(0 1 0)", "terminations": ["Cu3O4, with Ba2SmO3 at 1.94 Å beneath it as cut", "Ba2SmO3, with Cu3O4 at 1.94 Å beneath it as cut"]}, "method": {"name": "r²SCAN on a slab", "program": "our DFT code", "known_error": "In our r²SCAN tests on four faces of Fe and Ni, work functions were 0.25 to 1.0 eV too low, and Fe's mean surface energy matched measurement; other magnets' are untested."}, "notes": ["The slab was started in the crystal's magnetic order, and no other was tried at the face.", "The surface stress is rough: in our test on one face of a metal, it went from 0.8 to 1.9 N/m with the mesh and the thickness.", "The moments are sizes, for each element's outermost atoms, however deep those lie. Each is within a sphere whose radius is about 0.4 of its atom's shortest bond, so a change in that bond at the face changes the value by that alone.", "The cut breaks 13.3 Ba–O (2.75 to 2.97 Å), 6.7 Cu–O (1.94 to 1.96 Å) and 4.4 Sm–O (2.45 Å) bonds per nm², for the two new faces together.", "The slab's two sides differ, so its energy and stress are their means, and any pair of numbers is in the order of the terminations.", "The slab is bare and stoichiometric. A learned potential (PET-OMat) chose its cut and starting positions, from which r²SCAN relaxed it, with its middle held. A reconstruction may have been missed, and no other thickness was tried.", "The remaining notes are on the crystal's structure and ground state.", "Sm is calculated as trivalent, with its 4f electrons held in the core, so their moment and levels are left out. Its PAW file is pslibrary's, regenerated with an added f projector that was set by agreement with VASP.", "Without a U, r²SCAN can turn an insulating oxide or halide with moments into a metal.", "r²SCAN can give a metal moments that are too large, or that the real one lacks, and can choose the wrong order."], "values": {"mean_surface_energy_J_per_m2": 1.11, "work_function_eV": [6.18, 2.25], "mean_tensile_surface_stress_averaged_over_directions_N_per_m": 2.3, "outer_atoms_move_out_from_slab_middle_A": [{"Cu": -0.05, "O": {"least": -0.1, "greatest": 0.16}}, {"Ba": -0.11, "Sm": -0.14, "O": {"least": -0.05, "greatest": 0.1}}], "moment_within_spheres_of_topmost_atoms_μB": [{"Cu": 0.56}, {"Cu": {"least": 0.05, "greatest": 0.49}}], "their_moment_within_spheres_in_the_crystal_μB": [{"Cu": {"least": 0.02, "greatest": 0.42}}, {"Cu": {"least": 0.02, "greatest": 0.42}}]}, "structure": {"cell": {"a": 3.85, "b": 3.886, "c": 11.681}, "sites": [["Ba", "2q", 0, 0, 0.3191], ["Sm", "1a", 0, 0, 0], ["Cu", "1h", 0.5, 0.5, 0.5], ["Cu", "2t", 0.5, 0.5, 0.1494], ["O", "1d", 0.5, 0, 0.5], ["O", "2r", 0, 0.5, 0.1271], ["O", "2s", 0.5, 0, 0.1269], ["O", "2t", 0.5, 0.5, 0.342]], "relaxed_in": "r²SCAN", "starting_structure": "a measured one from the Crystallography Open Database", "slab": {"atoms": 78, "thickness_A": 11.7, "surface_cell": {"a": 7.7, "b": 12.3, "gamma": 108.2}}}, "ground_state": {"method": "r²SCAN", "program": "our DFT code", "energy_above_hull_meV_per_atom": 3, "magnetic_order_without_4f_moments": "antiferromagnetic"}, "notes_on_the_results": {"notes": ["The slab has a gap of 0.15 eV, at whose middle the Fermi level is taken."]}, "run_times": {"this_property": ["The learned potential PET-OMat, first guess at the structure, which DFT may not use (26 atoms): 10 s on 4 vCPUs (AMD EPYC).", "The learned potential PET-OMat, screening and relaxations of candidate slabs, 4 runs: from 41 s (at most 96 atoms, 1 face) to 2.9 min (at most 140 atoms, 6 faces) on 16 vCPUs, summing to 7.2 min.", "Our DFT code, r²SCAN relaxation in a fixed cell, 4 runs (spin-polarised, cell with vacuum): from 54 s (26 atoms, 49 k-points, 4 steps) to 7.9 min (78 atoms, 15 k-points, 6 steps) on 16 vCPUs, summing to 15 min.", "Our DFT code, r²SCAN single point, 6 runs (spin-polarised): from 78 s (26 atoms, 100 k-points, cell with vacuum) to 5.2 min (78 atoms, 64 k-points, cell with vacuum) on 16 vCPUs, summing to 18 min.", "Our DFT code, r²SCAN single point with band energies (78 atoms, 64 k-points, bands at 15 k-points, spin-polarised, cell with vacuum): 8.3 min on 16 vCPUs (Intel Xeon).", "Together these used 13 vCPU-hours.", "These runs were for 3 cuts of its faces together."]}}